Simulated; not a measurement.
{"formula": "MnB4", "space_group": "Pnnm", "property": "magnetocrystalline anisotropy and orbital moments", "method": {"name": "r²SCAN with spin–orbit coupling, in the projected form, by second variation, summed by tetrahedra, without the spins' canting", "program": "dft", "known_error": "On 20 ferromagnetic metals in our tests, given their measured structures and orders, it had the measured easy direction for 16 and the anisotropy constant within a factor of two for 10, but another order can reverse its sign. r²SCAN has no unique form for spins that can tilt. On 60 random magnets with small cells, in the DFT code but with smearing, older PAW data and coarser k-meshes, the spin–orbit part in its multicollinear form, which we trust less, differed from the projected form's by a median of 21%, and had the other sign for 6."}, "notes": ["The anisotropy is for 0 K, and includes the dipolar energy. We haven't tested the orbital moments against measurements.", "The remaining notes are on the crystal's structure and ground state.", "r²SCAN can give a metal moments that are too large, or that the real one lacks, and can choose the wrong order."], "values": {"anisotropy_constant_MJ_per_m3": 0.02, "anisotropy_energy_meV_per_magnetic_atom": 0.0045, "easy_axis": "c", "hard_axis": "a", "direction_is_clear_of_the_k_point_error": true, "orbital_moments_μB": {"spins along c": {"Mn": 0.0}, "spins along b": {"Mn": -0.009}}}, "structure": {"cell": {"a": 4.594, "b": 5.336, "c": 2.938}, "sites": [["Mn", "2a", 0, 0, 0], ["B", "4g", 0.1665, 0.3691, 0], ["B", "4g", 0.2345, 0.6835, 0]], "relaxed_in": "r²SCAN", "starting_structure": "a calculated one from the Materials Project"}, "ground_state": {"method": "r²SCAN", "program": "dft", "energy_above_hull_meV_per_atom": 0, "magnetic_order": "antiferromagnetic"}, "notes_on_the_results": {"notes": ["In the calculated order, spins are parallel out to 2.94 Å, and opposed in all of the Mn–Mn pairs at 3.81 Å and in none at 4.59 Å. The real crystal's pattern can be another.", "Spin–orbit coupling is added to the collinear state by second variation. In r²SCAN the spin moments within atomic spheres are Mn ±0.73 μB.", "The easiest direction is c. Spins along b cost 0.0045 meV per magnetic atom more, and along a, the hardest, 0.0180. The barrier between the first two is K = 0.0202 MJ/m³, to within about 0.0010 from the k-points and how they are summed.", "In meV per magnetic atom, the energy along b less that along c is made of −0.0025 from spin–orbit coupling in second variation with smearing, +0.0001 from removing the smearing and +0.0070 from the dipolar fields between the atoms (without a sample's shape). Half the change in each element's spin–orbit energy is Mn −0.0023, B +0.0000. That splits what two elements cause together equally between them, and would add up to the first part if second order were exact.", "Orbital moments are means over a site's atoms, projected on orthogonalised (Löwdin) atomic orbitals, in second variation, and positive where parallel to the atom's spin.", "The dipolar part is summed over the spin density of the run without spin–orbit coupling. It leaves out each atom's field on itself, taking an atom to be all the points that lie nearest to it. With touching spheres as the atoms, it would be +0.0084 meV per magnetic atom, in place of +0.0070.", "In its projected form, r²SCAN sees the spin density only along the direction that is being tested, so a tilt of the spins away from that direction has no exchange field. Symmetry lets the spins cant when they lie along some of these directions. The projected form leaves out the energy of that canting, which can exceed the whole anisotropy, and reverse its sign.", "The finest k-mesh has 4,096 points. The directions' energies are summed on it by tetrahedra, which have no smearing but converge more slowly with the k-mesh. The density, the spin and orbital moments and the elements' shares have a Gaussian smearing of 0.1 eV. The PAW data and the cutoff, of 528 eV, are the defaults of the DFT code."]}, "run_times": {"this_property": ["r²SCAN single point (10 atoms, 512 k-points, spin-polarised): 40 s on 4 vCPUs (Intel Xeon).", "NumPy and SciPy, dipolar sum over the spin density: 10 s on 4 vCPUs (Intel Xeon).", "r²SCAN single point with force-theorem magnetic anisotropy, continued from the converged state (10 atoms, 512 k-points, 4,096-point k-mesh for the non-self-consistent bands, spin-polarised): 6.5 min on 4 vCPUs (Intel Xeon).", "Together these used 29 vCPU-minutes."]}}